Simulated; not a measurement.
{"formula": "La2AuIn8", "space_group": "P4/mmm", "property": "Mössbauer parameters", "of": {"nucleus": "197Au"}, "method": {"name": "r²SCAN", "program": "dft", "known_error": "Those of linear gold(I) were 11 to 38% too small, and those of square-planar gold(III) up to 1.9 mm/s off, most of all where the measured one is near zero."}, "notes": ["Spin–orbit coupling is left out, which can move the gradients at and beside Au and In. In our tests it moved some heavy elements' by next to nothing, and Bi's in Bi₂Se₃ by over half."], "caution": "Some of these results are doubtful; see the notes after them.", "values": {"sites": {"Au": {"isomer_shift_mm_per_s": null, "quadrupole_splitting_mm_per_s": -0.05}}}, "structure": {"cell": {"a": 4.822, "c": 12.379}, "sites": [["La", "2g", 0, 0, 0.3096], ["Au", "1a", 0, 0, 0], ["In", "2e", 0, 0.5, 0.5], ["In", "2h", 0.5, 0.5, 0.3072], ["In", "4i", 0, 0.5, 0.1261]], "relaxed_in": "r²SCAN", "starting_structure": "a calculated one from the Alexandria database"}, "ground_state": {"method": "r²SCAN", "program": "dft", "energy_above_hull_meV_per_atom": 20, "magnetic_order": "none"}, "notes_on_the_results": {"notes": ["The parameters are for atoms at rest. Velocities are for the γ ray of 77.3 keV. The splitting has the sign of eQVzz, for the ground level's tabulated quadrupole moment Q of +547 mb (Stone, IAEA, INDC(NDS)-0833, 2021).", "At Au the isomer shift comes out as +2.44 mm/s.", "At Au, a coarser mesh of k-points changes the quadrupole splitting by 0.03 mm/s.", "So its gradient, in 10²¹ V/m², isn't given as a value: Vzz = −0.46 along c and η = 0.", "By Löwdin's projections in the DFT code, Au's d orbitals hold 9.58 electrons, and dxy + dx²−y² − (dxz + dyz)/2 − dz² is −0.01, with z along the axis of Vzz. These counts move charge from anions to cations, so they compare only between sites with like neighbours, and to about 0.03 electron. A positive imbalance makes Vzz more positive, but uneven p orbitals, which aren't counted, often outweigh it.", "The isomer shift is against a source in Pt, from the density at the nucleus by a straight line that is fitted to the measured shifts of 12 sites. It misses those by nearly a fifth of their range, so the shift isn't given as a value."]}, "run_times": {"this_property": ["r²SCAN single point with electric field gradients (11 atoms, 726 k-points): 52 s on 4 vCPUs (Intel Xeon).", "r²SCAN single point with electric field gradients on a coarser k-mesh as a check (11 atoms, 300 k-points): 20 s on 4 vCPUs (Intel Xeon).", "r²SCAN single point (11 atoms, 300 k-points): 28 s on 4 vCPUs (AMD EPYC).", "Together these used 6.7 vCPU-minutes."]}}